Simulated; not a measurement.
{"formula": "Ca3Co4As4", "space_group": "I-43m", "property": "magnetic moments under pressure", "method": {"name": "r²SCAN, from cells of slightly less and more volume with the shape and atoms relaxed, at 0 K", "program": "dft", "known_error": "In our tests of r²SCAN on three strongly magnetic metals, the net moment's fall with pressure was within 12% of the measured one in two of them, but three times too small in YFe₂, and in 29 crystals whose d ln m/d ln V was 1 or more, another meta-GGA found no magnetic order in half, and typically differed by a factor of two in the rest."}, "notes": ["The remaining notes are on the crystal's structure and ground state.", "r²SCAN puts the magnetic metals Cr, Fe and Co too low in energy beside many of their compounds, so one that has been made can seem unstable, most of all where that element is among its competing phases.", "r²SCAN can give a metal moments that are too large, or that the real one lacks, and can choose the wrong order."], "structure": {"cell": {"a": 7.257}, "sites": [["Ca", "6b", 0, 0.5, 0.5], ["Co", "8c", 0.1293, 0.1293, 0.1293], ["As", "8c", 0.312, 0.312, 0.312]], "relaxed_in": "r²SCAN", "starting_structure": "a calculated one from the Alexandria database"}, "values": {"log_moment_slope_with_log_volume": 2.21, "hydrostatic_bulk_modulus_GPa": 94.5}, "ground_state": {"method": "r²SCAN", "program": "dft", "energy_above_hull_meV_per_atom": 77, "magnetic_order": "antiferromagnetic"}, "notes_on_the_results": {"notes": ["With 2% less and more volume (steps of 0.02 in ln V), and the shape and atoms relaxed, in the same magnetic order, the pressure changes by +1.99 and −1.79 GPa, which is a bulk modulus of 94.5 GPa.", "The integral of the spin density's size, which is 0.45 μB per atom, changes by −4.32% when squeezed and by +4.54% when stretched, so d ln m/d ln V is 2.21."]}, "run_times": {"this_property": ["r²SCAN relaxation in a fixed cell, 3 runs (22 atoms, 256 k-points, spin-polarised, 3 steps): 38 to 44 s each on 16 vCPUs (AMD EPYC), summing to 2.0 min."]}}